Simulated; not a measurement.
{"formula": "TiCuSi", "space_group": "Pnma", "property": "surface energy and work function", "of": {"face": "(0 0 1)", "termination": "Cu, with Si at 0.33 Å beneath it as cut"}, "method": {"name": "r²SCAN on a slab", "program": "dft", "known_error": "In our r²SCAN tests, work functions were 0.2 eV too low on average and up to 0.7 (37 faces of 16 crystals), and five elements' mean surface energies within 21% of measurement; compounds' are untested."}, "notes": ["The surface stress is rough: in our test on one face of a metal, it went from 0.8 to 1.9 N/m with the mesh and the thickness.", "The slab is bare and stoichiometric. A learned potential (PET-OMat) chose its cut and starting positions, from which r²SCAN relaxed it. A reconstruction may have been missed, and no other thickness was tried."], "values": {"surface_energy_J_per_m2": 2.19, "work_function_eV": 4.53, "tensile_surface_stress_averaged_over_directions_N_per_m": 2.0, "outer_atoms_move_out_from_slab_middle_A": {"Cu": -0.09}}, "structure": {"cell": {"a": 6.17, "b": 3.732, "c": 7.082}, "sites": [["Ti", "4c", 0.0174, 0.25, 0.1842], ["Cu", "4c", 0.1559, 0.25, 0.5688], ["Si", "4c", 0.2689, 0.25, 0.885]], "relaxed_in": "r²SCAN", "starting_structure": "a calculated one from the Materials Project", "slab": {"atoms": 24, "thickness_A": 14.2, "surface_cell": {"a": 3.73, "b": 6.17, "gamma": 90.0}}}, "ground_state": {"method": "r²SCAN", "program": "dft", "energy_above_hull_meV_per_atom": 0, "magnetic_order": "none"}, "notes_on_the_results": {"notes": ["The cut breaks 17.4 Cu–Si (2.32 Å), 17.4 Ti–Cu (2.85 to 2.86 Å), 8.7 Cu–Cu (2.85 Å), 8.7 Ti–Si (2.63 Å) and 8.7 Ti–Ti (3.21 Å) bonds per nm², for the two new faces together.", "Another cut of this face gives 2.35 J/m²."]}, "run_times": {"this_property": ["The learned potential PET-OMat, first guess at the structure, which DFT may not use (12 atoms): 7 s on 4 vCPUs (Intel Xeon).", "The learned potential PET-OMat, screening and relaxations of candidate slabs, 3 runs (at most 112 atoms): from 53 s (1 face) to 3.9 min (13 faces) on 16 vCPUs, summing to 5.9 min.", "r²SCAN relaxation in a fixed cell (60 atoms, 24 k-points, cell with vacuum, 5 steps): 5 s on one H100 GPU.", "r²SCAN single point, 2 runs: 61 s (12 atoms, 1,344 k-points) and 2.9 min (60 atoms, 48 k-points, cell with vacuum) on 4 vCPUs.", "r²SCAN relaxation in a fixed cell, 3 runs (24 atoms, 60 k-points, cell with vacuum): from 19 s to 51 s (both of those: 5 steps) on 16 vCPUs, summing to 95 s.", "r²SCAN single point, 5 runs: from 31 s (24 atoms, 120 k-points, cell with vacuum) to 68 s (24 atoms, 135 k-points, cell with vacuum) on 16 vCPUs (Intel Xeon), summing to 3.4 min.", "Together these used 3.2 vCPU-hours and 5 s of an H100.", "These runs were for 4 cuts of its faces together."]}}